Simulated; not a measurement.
{"formula": "Cu5Ga6", "space_group": "Immm", "property": "orbital make-up of the electronic states", "method": {"name": "r²SCAN, with Löwdin's projections of the states", "program": "our DFT code", "known_error": "In our tests on 61 crystals, our DFT code and VASP agreed within 0.05 eV on a centre and 1 point on a share nine times in ten, but another choice of orbitals often changes a share by 10 to 60% of itself, and typically moves a centre by 0.1 eV, or by 0.3 for an early metal's d and 0.7 for a metal's p."}, "notes": ["Our DFT code projects the states on free atoms' orbitals, made orthogonal by Löwdin's method, and our own script averages over energy, so counts and shares are approximate.", "A shell's centre is the mean energy of the middle 80% of its filled states, over all its element's atoms, and its marks are the means around their 10% and 90% points. Its count includes its share of the bonds, so a formally empty shell has one too.", "Energies are from the Fermi level, and states are counted down to −12 eV, or −17 for Ga 4s and Ga 4p. A shell may have gaps between its marks, so its centre is a mean and needn't be a level. Weight in a distant band can pull a mark far out, and the centre too.", "Densities of states are of both spins, and are converged to about 5%, except beside narrow peaks and in dips. Those at the Fermi level are averaged over about 0.1 eV, so beside a steep edge they take in its tail.", "The rest of the states lies in shells that aren't named, such as most elements' outer s, or in no orbital, as between the atoms. Most metals' empty p shells aren't projected on, so their neighbours' counts and shares take in part of that weight."], "structure": {"cell": {"a": 4.2, "b": 5.776, "c": 12.753}, "sites": [["Cu", "2a", 0, 0, 0], ["Cu", "4i", 0, 0, 0.3237], ["Cu", "4j", 0.5, 0, 0.164], ["Ga", "4h", 0, 0.2276, 0.5], ["Ga", "8l", 0, 0.2625, 0.1577]], "relaxed_in": "r²SCAN", "starting_structure": "a calculated one from the Alexandria database"}, "values": {"filled_shells": {"Cu 3d": {"electrons_per_atom": 9.7, "centre_eV": -4.06, "lower_mark_eV": -5.2, "upper_mark_eV": -3.0}, "Ga 4s": {"electrons_per_atom": 1.2, "centre_eV": -7.02, "lower_mark_eV": -10.7, "upper_mark_eV": -1.2}, "Ga 4p": {"electrons_per_atom": 2.4, "centre_eV": -4.58, "lower_mark_eV": -9.3, "upper_mark_eV": -1.0}}, "states_at_the_fermi_level_per_eV_per_atom": 0.27, "mean_states_per_eV_per_atom_in_ranges_from_the_fermi_level": {"−1.5 to 0 eV": 0.26, "−0.3 to 0 eV": 0.27, "0 to 0.3 eV": 0.28, "0 to 1.5 eV": 0.32}, "shares_at_the_fermi_level_percent": {"Ga 4p": 42, "Ga 4s": 29, "Cu 3d": 17, "the rest": 12}, "states_at_the_fermi_level_per_eV_per_atom_of_its_element": {"Cu 3d": 0.1, "Ga 4s": 0.14, "Ga 4p": 0.21}}, "ground_state": {"method": "r²SCAN", "program": "our DFT code", "energy_above_hull_meV_per_atom": 112, "magnetic_order": "none"}, "notes_on_the_results": {"notes": ["Within 1.5 eV of the Fermi level the density of states, per eV and atom and averaged over about 0.1 eV, is highest (0.34) at +1.45 eV. Within 1.5 eV of the Fermi level it is lowest (0.24) at −0.80 eV."]}, "run_times": {"this_property": ["Our DFT code, r²SCAN single point with density of states (11 atoms, 9×9×9 k-mesh, 17×17×17 k-mesh for the density of states): 76 s on 16 vCPUs (Intel Xeon)."]}}